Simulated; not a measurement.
{"series": "AlN with 6 X on cation sites and 6 Ti on cation sites, in a cell of 48 formula units, stress-free", "what_changes": "the element X", "about": "These values are gathered from the members' own records, and the series may have further members that aren't given here. A pair of members is compared in the methods that have both. The methods disagree on it if two put it in opposite orders, each by more than any stated margin, and it's otherwise too close to tell if one is within that margin. Signs are counted likewise. A percentage is null where the mean size is within the margin. Agreement between methods doesn't show that they're right.", "quantities": [{"quantity": "the rock salt phase's energy over the wurtzite phase's, in meV per formula unit"}, {"quantity": "the wurtzite phase's gap, in eV", "methods_and_checks": ["DFT, from structures that the learned potential PET-MAD proposed. Each semilocal functional has its own relaxations, and any other method is a single point on those of r²SCAN+rVV10. The gap counts a defect's level. The nearest checks against measurements follow. The HSE06 gap, against AlScN, AlBN, AlYN and ZnMgO films: 12% off on 13 values (mark 10%); the changes are 39% off; 7 of 8 go the right way. This missed our marks."], "agreement": {"margin": 0.03, "all methods": {"on_each_pair's_order": {"agree": 9, "disagree": 0, "too_close_to_tell": 1}}}}, {"quantity": "the barrier to uniform reversal by the layered hexagonal structure, in meV per formula unit"}, {"quantity": "the barrier on the lowest free path found, in meV per formula unit"}, {"quantity": "the polarisation that reverses by the layered hexagonal structure, in μC/cm²", "methods_and_checks": ["DFT, from structures that the learned potential PET-MAD proposed. Each semilocal functional has its own relaxations, and any other method is a single point on those of r²SCAN+rVV10. The nearest checks against measurements follow, for r²SCAN+rVV10. The polarisation, against the remanent one of AlScN, AlBN, AlYN, AlGdN, GaScN and ZnMgO films: 7% off on 15 values (mark 10%); the changes are 37% off; 6 of 6 go the right way. This met our marks."], "agreement": {"margin": 0.3, "all methods": {"on_each_pair's_order": {"agree": 9, "disagree": 1}}}}]}